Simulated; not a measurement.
{"formula": "TlFeVS3", "space_group": "P2_1/m", "property": "Bader charges", "method": {"name": "r²SCAN, with Bader's analysis of the density", "program": "our DFT code", "known_error": "In our tests on over 100 crystals, our DFT code's and VASP's mean charges of an element differed by 0.01 e in the median, and by about 0.3 e at most, in perchlorates, where our DFT code's match a calculation with all the electrons."}, "notes": ["A Bader charge is not an oxidation state: in a salt it's usually smaller, and in an alloy it also counts how the atoms share the space.", "Our own script averages the atoms' charges, and gives any maximum of the density on a bond between two like atoms of a non-metal or metalloid to those atoms.", "The values leave out spin–orbit coupling.", "The remaining notes are on the crystal's structure and ground state.", "r²SCAN's large moments can open a gap in a chalcogenide or pnictide of Fe, Co or Ni that is really a metal, as FeSe is, though a real gap may also be over twice as wide.", "r²SCAN can choose the wrong magnetic order, or give one to a crystal that really has none."], "values": {"mean_charges_e": {"Tl": 0.65, "Fe": 0.91, "V": 1.46, "S": -1.01}, "mean_basin_volumes_Å3": {"Tl": 30.7, "Fe": 11.4, "V": 9.8, "S": 24.7}}, "structure": {"cell": {"a": 8.042, "b": 3.624, "c": 9.468, "beta": 114.12}, "sites": [["Tl", "2e", 0.0231, 0.25, 0.2503], ["Fe", "2e", 0.4584, 0.25, 0.8746], ["V", "2e", 0.5409, 0.25, 0.343], ["S", "2e", 0.2456, 0.25, 0.6368], ["S", "2e", 0.3426, 0.25, 0.0615], ["S", "2e", 0.6526, 0.25, 0.6259]], "relaxed_in": "r²SCAN", "starting_structure": "a calculated one from the Open Quantum Materials Database"}, "ground_state": {"method": "r²SCAN", "program": "our DFT code", "energy_above_hull_meV_per_atom": 14, "magnetic_order": "antiferromagnetic"}, "run_times": {"this_property": ["Our DFT code, r²SCAN single point with Bader charges (24 atoms, 96 k-points, spin-polarised): 61 s on 16 vCPUs (Intel Xeon)."]}}